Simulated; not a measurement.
{"formula": "Pt2MnIn", "space_group": "Pmmn", "property": "Bader charges", "method": {"name": "r²SCAN, with Bader's analysis of the density", "program": "our DFT code", "known_error": "In our tests on over 100 crystals, our DFT code's and VASP's mean charges of an element differed by 0.01 e in the median, and by about 0.3 e at most, in perchlorates, where our DFT code's match a calculation with all the electrons."}, "notes": ["A Bader charge is not an oxidation state: in a salt it's usually smaller, and in an alloy it also counts how the atoms share the space.", "Our own script averages the atoms' charges, and gives any maximum of the density on a bond between two like atoms of a non-metal or metalloid to those atoms.", "Electrons between the atoms, as in an electride, count as an atom's unless the density has a maximum there.", "The values leave out spin–orbit coupling.", "The remaining notes are on the crystal's structure and ground state.", "r²SCAN can give a metal moments that are too large, or that the real one lacks, and can choose the wrong order."], "caution": "The crystal's structure or ground state is in some doubt; see the notes after the results.", "structure": {"origin_choice": 2, "cell": {"a": 4.698, "b": 5.792, "c": 4.787}, "sites": [["Pt", "4e", 0.25, 0.5001, 0.2079], ["Mn", "2a", 0.25, 0.25, 0.7203], ["In", "2b", 0.25, 0.75, 0.7061]], "relaxed_in": "r²SCAN", "starting_structure": "a calculated one from the Alexandria database"}, "values": {"mean_charges_e": {"Pt": -0.93, "Mn": 1.0, "In": 0.86}, "mean_basin_volumes_Å3": {"Pt": 20.1, "Mn": 10.7, "In": 14.2}}, "ground_state": {"method": "r²SCAN", "program": "our DFT code", "energy_above_hull_meV_per_atom": 70, "magnetic_order": "antiferromagnetic", "kind_of_order_is_decided_in_this_method": false}, "notes_on_the_results": {"notes": ["The remaining notes are on the crystal's structure and ground state.", "The magnetic order is undecided, since the lowest states are too close to rank with confidence."]}, "run_times": {"this_property": ["Our DFT code, r²SCAN single point with Bader charges (16 atoms, 432 k-points, spin-polarised): 1.7 min on 16 vCPUs (Intel Xeon)."]}}